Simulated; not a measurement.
{"material": "amorphous Si₅₅K₃₀B₁₅ oxide", "nominal_atomic_percent": {"B": 6.06, "K": 12.12, "O": 59.6, "Si": 22.22}, "how_its_cells_were_made": "The learned potential PET-MAD-S 1.6 cooled 6 melts of about 99 atoms (starting temperature 4200 to 4500 K) at 120 K/ps, with its pressure corrected to DFT's, to 45% of their starting temperature, and then to 300 K in a few ps. VASP, in r²SCAN+rVV10 without spin, then relaxed each glass's atoms and volume at 0 K. Springs kept the hot anions from pairing. So fast a quench leaves more disorder than a real glass has, and the composition may really crystallise or unmix.", "caution": "Some of these results are doubtful; see the notes after them.", "cell": "Number 6 of 6. One cell's values scatter about the glass's.", "atoms_in_the_cell": {"B": 6, "K": 12, "O": 59, "Si": 22}, "structure": {"method": "A learned potential's quench, last relaxed in r²SCAN+rVV10 by our DFT code.", "cubic_cell_side_angstrom": 11.789, "positions_angstrom": {"B": [[3.98, 4.68, 11.73], [6.53, 8.43, 5.62], [11.03, 2.92, 11.3], [9.81, 6.13, 7.96], [9.9, 7.72, 9.1], [2.53, 8.55, 3.44]], "K": [[2.75, 7.98, 10.03], [8.56, 11.16, 4.32], [2.4, 2.33, 5.2], [3.36, 6.35, 5.98], [11.48, 11.1, 10.73], [1.33, 1.16, 1.82], [7.94, 10.04, 8.44], [0.28, 4.49, 8.97], [10.12, 8.57, 5.69], [9.1, 7.65, 0.25], [6.62, 6.72, 8.15], [4.25, 0.12, 2.32]], "O": [[5.58, 7.62, 5.77], [3.69, 1.14, 10.21], [11.01, 3.26, 2.5], [10.4, 6.41, 9.29], [7.73, 3.99, 10.98], [4.65, 8.47, 0.4], [3.59, 9.15, 2.82], [4.16, 3.88, 6.09], [0.58, 6.05, 4.75], [8.03, 2.59, 8.77], [11.38, 3.73, 5.5], [10.89, 5.94, 6.95], [4.87, 4.83, 8.48], [4.82, 10.73, 10.91], [5.08, 3.89, 11.45], [2.27, 11.74, 4.11], [3.47, 2.52, 2.66], [11.6, 1.83, 11.67], [2.15, 7.31, 2.99], [4.94, 2.26, 8.1], [2.41, 5.96, 8.39], [2.56, 4.81, 3.61], [10.13, 1.66, 4.35], [2.35, 11.24, 0.08], [7.47, 6.01, 3.46], [3.49, 4.82, 1.2], [6.66, 5.34, 1.14], [9.11, 2.83, 6.44], [9.79, 5.72, 4.6], [5.6, 8.46, 9.66], [9.05, 1.48, 1.97], [2.77, 3.39, 9.12], [11.41, 1.37, 6.6], [6.73, 3.87, 6.91], [2.53, 10.57, 6.57], [7.02, 9.53, 11.67], [9.96, 8.8, 9.84], [5.29, 7.15, 2.59], [9.68, 5.45, 1.96], [9.19, 7.49, 7.86], [0.17, 10.77, 5.49], [6.8, 2.63, 1.21], [2.56, 1.09, 7.85], [11.22, 4.23, 0.07], [10.13, 3.02, 10.2], [2.72, 10.66, 9.28], [1.88, 9.09, 4.49], [3.41, 5.37, 10.71], [8.61, 3.62, 3.47], [5.17, 4.6, 3.19], [6.03, 9.68, 2.3], [7.01, 0.01, 1.3], [7.5, 9.23, 5.59], [0.49, 5.56, 2.1], [9.75, 11.04, 6.88], [8.72, 9.79, 1.95], [8.27, 1.43, 11.19], [0.46, 11.24, 8.06], [8.86, 5.02, 7.94]], "Si": [[5.14, 3.69, 7.28], [3.7, 4.05, 2.66], [8.19, 3.62, 7.52], [6.55, 3.96, 0.3], [4.88, 8.58, 2.0], [1.77, 10.64, 5.09], [7.33, 10.16, 1.38], [8.55, 2.76, 10.27], [1.44, 5.92, 3.35], [11.23, 11.51, 6.78], [9.68, 2.49, 3.03], [8.86, 5.23, 3.37], [11.07, 4.63, 1.6], [11.1, 5.35, 5.49], [6.1, 5.77, 2.62], [2.1, 11.32, 7.94], [5.53, 9.26, 11.0], [10.49, 2.39, 5.78], [3.35, 11.39, 10.67], [3.36, 4.95, 9.1], [7.77, 1.36, 0.95], [3.52, 1.97, 8.84]]}}, "density": {"method": "The volume that VASP's r²SCAN+rVV10 gave after the learned potential's quench.", "known_error": "It was 4% from the measured density (root mean square) in 45 oxide glasses and dense films.", "g_per_cm3": 2.12}, "thermal_conductivity": {"method": "Calculated by the harmonic theory of Allen and Feldman, in r²SCAN+rVV10 without spin, by our plane-wave PAW DFT code. That relaxed the cell's atoms again at its volume, to 0.003 eV/Å, and found its force constants by perturbation theory, at 500 eV and Γ. They were interpolated to 4×4×4 wavevectors, with the long-ranged forces of the Born charges. A mode's diffusivity sums its couplings to the others by the heat flux, and we gave that sum's delta function a Gaussian's standard deviation of 1.3 meV, which is four spacings of the lower half of the modes. The modes have Bose–Einstein statistics, and the structure is frozen at every temperature. Anharmonicity, the long free paths of sound waves, any electrons' heat and a film's interfaces are left out.", "known_error": "It usually reads low, and it failed its check on films. For about 55 bulk oxide glasses at room temperature, it gave a median 0.8 of the measured value, and 0.65 to 1.1 for eight in ten. About a quarter of those were measured as diffusivities, which we multiplied by our own heat capacities. For 19 oxide and nitride films the median was 0.8 too, but that range was 0.5 to 1.6, and it predicted the changes between one laboratory's films no better than assuming none. In–Zn and In–Ga–Zn oxides read 0.45 to 0.75, and no oxide of Hf or Zr could be checked. Other temperatures are nearly unchecked, and the cold values can be much lower still, as Si₃N₄'s was at 100 K.", "at_300_k_w_per_m_k": 0.551, "along_x_y_and_z_at_300_k_w_per_m_k": [0.629, 0.5, 0.523], "by_temperature_w_per_m_k": {"100 K": 0.322, "150 K": 0.411, "200 K": 0.471, "250 K": 0.516, "300 K": 0.551, "400 K": 0.6, "500 K": 0.632, "600 K": 0.653}}, "dielectric_response": {"method": "Perturbation theory in r²SCAN+rVV10 by our DFT code, on a shifted 2×2×2 mesh, with the ions' part from the harmonic modes at Γ. One soft mode can dominate that part in a cell.", "known_error": "These weren't themselves checked against measurements. In 356 oxide cells both constants were a median 2% above those of a method in VASP, whose static constant erred by about 25% against measured oxides. That one was 1.6 to 1.8 times too high for five of nine films with much La or Zr, and only 0.4 to 0.6 of the four highest measured constants, those of Nb₂O₅, SrTa₂O₆, LaLuO₃ and a bismuth borate.", "electronic_dielectric_constant": 2.1, "static_dielectric_constant": 4.75, "mean_born_charges_e": {"B": 1.92, "K": 1.16, "O": -1.55, "Si": 3.01}}, "notes_on_the_results": {"caution": ["In this cell, as last relaxed in r²SCAN+rVV10 by our DFT code, boron has only two neighbours within 2 Å at 1 of 6 sites. The learned potential's fast quench often leaves such atoms, which a real glass needn't have. In r²SCAN+rVV10, cells with them typically have a harmonic mode at 1,800 to 2,100 cm⁻¹, which cells without them lack."]}, "run_times": ["r²SCAN+rVV10 relaxation, perturbation theory with a field and Allen–Feldman sums in our DFT code (99 atoms): 538 s on 16 vCPUs (AMD EPYC)."]}